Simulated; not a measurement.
{"formula": "TiCoIrPt", "space_group": "Pmmm", "property": "magnetic moments under pressure", "method": {"name": "r²SCAN, from cells of slightly less and more volume with the shape and atoms relaxed, at 0 K", "program": "dft", "known_error": "In our tests of r²SCAN on three strongly magnetic metals, the net moment's fall with pressure was within 12% of the measured one in two of them, but three times too small in YFe₂, and in 29 crystals whose d ln m/d ln V was 1 or more, another meta-GGA found no magnetic order in half, and typically differed by a factor of two in the rest."}, "notes": ["The values leave out spin–orbit coupling.", "The remaining notes are on the crystal's structure and ground state.", "r²SCAN can give a metal moments that are too large, or that the real one lacks, and can choose the wrong order."], "structure": {"cell": {"a": 3.671, "b": 3.872, "c": 3.886}, "sites": [["Ti", "1a", 0, 0, 0], ["Co", "1g", 0, 0.5, 0.5], ["Ir", "1f", 0.5, 0.5, 0], ["Pt", "1d", 0.5, 0, 0.5]], "relaxed_in": "r²SCAN", "starting_structure": "a calculated one from the Alexandria database"}, "values": {"log_moment_slope_with_log_volume": 1.4, "hydrostatic_bulk_modulus_GPa": 241}, "ground_state": {"method": "r²SCAN", "program": "dft", "energy_above_hull_meV_per_atom": 0, "magnetic_order": "antiferromagnetic"}, "notes_on_the_results": {"notes": ["With 2% less and more volume (steps of 0.02 in ln V), and the shape and atoms relaxed, in the same magnetic order, the pressure changes by +5.04 and −4.59 GPa, which is a bulk modulus of 241 GPa. Each 1% of volume changes a by 0.30%, b by 0.38% and c by 0.32%.", "The integral of the spin density's size, which is 0.51 μB per atom, changes by −2.92% when squeezed and by +2.70% when stretched, so d ln m/d ln V is 1.40."]}, "run_times": {"this_property": ["r²SCAN relaxation in a fixed cell, 6 runs (8 atoms, 800 k-points, spin-polarised, 1 step): 9 to 25 s each on 16 vCPUs, summing to 1.7 min."]}}